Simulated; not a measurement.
{"reaction": "[Cu(CN)₃]²⁻ + CN⁻ ⇌ [Cu(CN)₄]³⁻", "what": "Binding of CN⁻, to give Cu(I) with 4 × cyanide, at a net charge of −3", "ligand": {"name": "cyanide", "as_a_neutral_molecule": "HCN", "SMILES_without_its_movable_protons,_and_with_its_donors_numbered": "[C-:1]#[N:2]"}, "about": "An equilibrium in water at 25 °C and infinite dilution, of the sort that decides what wet etches, cleans and polishes dissolve and keep in solution. A complex here has one central atom, and is given in its lowest form found, with whatever number of bound waters that has. Ions and ligands are crossed to fill series, so many of these species would really precipitate, polymerise or react further, or form too slowly to be seen, and none of that is considered.", "series": ["Binding of CN⁻, to give M(I) with 4 × cyanide, at a net charge of −3", "Binding of L, with a charge of −1, to give Cu(I) with 4 × L, at a net charge of −3", "Binding of CN⁻, to give Cu(I) with n × cyanide, at a net charge of +1 − n"], "method": {"solvent": "There are two models of the water, both inside a continuum. The fuller one gives each solute 12 explicit outer waters, beyond any that are bound to its centre. The other has no outer waters. The continuum has no hydrogen bonds, and hydrates small or highly charged ions too weakly, so without outer waters a reaction that neutralises charge is often too favourable by many powers of ten.", "structures": "The learned potential OrbMol-v2, with a cheap continuum and corrections from DFT, searched the number of bound waters, the donors, the protons' places, the shape and the conformation. The lowest forms were then relaxed in B3LYP-D4 by PySCF, in C-PCM water with SMD's radii, with def2-SVP on H to F, def2-TZVP on heavier atoms (less the main groups' f functions), and diffuse functions on N, chalcogens and halogens. They were ranked by their free energy in ωB97M-V, the main method, less 8 kJ/mol for each bound water, which is our estimate of its gain from outer waters. The lowest was given outer waters, as were any close second and any likely form with one or two more bound waters, which may last only among outer ones. The lowest of those was then taken, by that method and the potential's vibrations, or by DFT's own where those were in doubt. It's used in every method. The model with no outer waters uses the form from which that cluster was begun, which needn't be its own lowest. Except under its clusters, a species is described below as it is with no outer waters.", "outer_waters": "The learned potential searched about 250 arrangements of the outer waters on that form, and B3LYP-D4 relaxed the whole of the likeliest cluster in which the solute keeps its protons and ligands. Its vibrations are from one-sided differences of DFT's forces, less the potential's estimate of their anharmonic error. A solute X has the chemical potential of X(H₂O)₁₂, less that of (H₂O)₁₂ at a twelfth of the liquid's concentration. One minimum so stands for the liquid's many arrangements. Bound waters may come off as it relaxes, which leaves more than 12 outer ones, and those further ones are subtracted at water's own chemical potential. The solute's conformation isn't searched again among the waters, so it may keep an inner hydrogen bond that they would really open. A free ligand, or an ion with only water's ligands, usually has the mean of two or three independent searches. Any CCSD(T) value with outer waters is ωB97M-V's, plus what CCSD(T) changes in the reaction without them, in which each proton is for this counted as H₃O⁺ less H₂O. There is none if a species has another form among the waters.", "free_energies": "All methods share the terms for nuclear motion: a rigid rotor with B3LYP-D4's unscaled harmonic vibrations, from differences of its forces, with Grimme's free-rotor entropy for modes under about 100 cm⁻¹. Small imaginary wavenumbers, which waters' nearly free turns often give, count as real. The terms include the spin's multiplicity and the symmetry number, which for a complex and its clusters is that of its donors on the nearest ideal polyhedron, halved if it's chiral and its ligand isn't. A linear complex has the whole molecule's, if that is larger. Other forms, conformers and orbital degeneracy aren't counted. Solutes are at 1 mol/L, and water is the pure liquid.", "energies": "Final energies are single points by PySCF, in the def2-TZVPD basis with density fitting, in SMD's continuum of water at 25 °C, with SMD18's radii for Br and I and at least 2 Å for each metal. Elements past Kr have def2's scalar-relativistic core potentials, and there is no other relativity, no spin–orbit coupling and no counterpoise correction. The second continuum is C-PCM, with 1.2 times the van der Waals radii (1.32 Å for H, and at least 2.4 Å for metals) and no surface tensions. The values in a vacuum are on the same structures. There most ions with two or more negative charges don't bind their last electrons, which only the basis holds in.", "water": "With outer waters, a water molecule's chemical potential is the step from (H₂O)₁₂ to (H₂O)₁₃, by the means of about 16 searches of each. Without them, it's that of one molecule in the continuum, at 55.34 mol/L.", "properties": "Charges, spins and Wiberg's bond orders are of ωB97M-V's orbitals in SMD, in intrinsic atomic orbitals that are built on the free atoms' Hartree–Fock orbitals. The frontier levels are that calculation's too, where the lowest empty one is often a diffuse state, and the dipole is about the centre of mass.", "tests": "Of 464 species that were searched again with twice the starts, 13 came out over 14 kJ/mol lower with outer waters, which is 2.5 powers of ten in a constant, and 13 as much higher. The largest fall was 25 kJ/mol. Of 925 searches of outer waters on ions that had several, 1 ended over 25 kJ/mol above their middle one, or the lower of two. Such a stray is left out, but wouldn't be noticed in a complex with a ligand, which nearly always has only one. In 189 reactions with no outer waters, ωB97M-V/def2-QZVPPD was 2.9 kJ/mol from the main method on average (4.2% of their free energies' mean size). In 189 reactions with no outer waters, ωB97M-V by Psi4 was 0.9 kJ/mol from the main method on average (1.3% of their free energies' mean size).", "runs": "The runs below include those on rival forms, whose warnings needn't apply to the forms that are used."}, "results": [{"model": "with 12 outer waters", "equation": "[Cu(CN)₃]²⁻ + CN⁻ ⇌ [Cu(CN)₄]³⁻", "known_error": "Against 553 binding constants that were measured, or follow from measured constants, ωB97M-V's values with 12 outer waters were 2.5 powers of ten off on average (50% of their mean size), with a mean error of +1.8. The other methods' average misses were: PBE0-D3(BJ) 3.3, r²SCAN-D4 2.9, CCSD(T) 2.5 (on 131). Between like-charged cases that differ only in the ion or the ligand, the 2741 changes were off by 67% of their measured mean size, and 92% of the 1754 of a power of ten or more had the right sign. Within one oxidation state, the 2708 changes were off by 67% of their measured mean size, and 92% of the 1736 of a power of ten or more had the right sign. The check of ωB97M-V, whose marks were 2 powers of ten, 50% and 85%, was missed. For the 270 with a ligand that we class, like this one, as binding by one donor, the mean error was +0.3, with a standard deviation of 1.9. For the 5 with this ion, the mean error was −1.1, with a standard deviation of 1.3. For the 3 with this ligand, the mean error was +0.3. Too few have this case's charges to give an error for those.", "scatter": "Independent searches of one solute's outer waters scatter by about 6 kJ/mol, which here is a standard deviation of about 1.5 in the value.", "log₁₀ K of binding": {"ωB97M-V": 0.5, "PBE0-D3(BJ)": 0.3, "r²SCAN-D4": 2.4}, "agreement": "The 3 methods agree in sign, and span 2.1. They share the structures and the model of the water, whose errors aren't in that spread."}, {"model": "with no outer waters", "equation": "[Cu(CN)₃]²⁻ + CN⁻ ⇌ [Cu(CN)₄]³⁻", "known_error": "Against 553 binding constants that were measured, or follow from measured constants, ωB97M-V's values with no outer waters were 9.3 powers of ten off on average (185% of their mean size), with a mean error of +9.3. The other methods' average misses were: PBE0-D3(BJ) 10.0, r²SCAN-D4 10.1, LC-ωPBE-D3(BJ) 10.4, CCSD(T) 9.1 (on 188). Between like-charged cases that differ only in the ion or the ligand, the 2741 changes were off by 121% of their measured mean size, and 93% of the 1754 of a power of ten or more had the right sign. Within one oxidation state, the 2708 changes were off by 120% of their measured mean size, and 93% of the 1736 of a power of ten or more had the right sign. The check of ωB97M-V, whose marks were 2 powers of ten, 50% and 85%, was missed. For the 270 with a ligand that we class, like this one, as binding by one donor, the mean error was +6.9, with a standard deviation of 5.1. For the 5 with this ion, the mean error was +1.9, with a standard deviation of 2.8. For the 3 with this ligand, the mean error was +0.2. Too few have this case's charges to give an error for those.", "log₁₀ K of binding": {"ωB97M-V": 0.1, "PBE0-D3(BJ)": 0.9, "r²SCAN-D4": 3.0, "LC-ωPBE-D3(BJ)": 1.7}, "agreement": "The 4 methods agree in sign, and span 2.9. They share the structures and the model of the water, whose errors aren't in that spread.", "in_another_continuum": {"ωB97M-V in C-PCM": -2.6}}], "free_energy's_parts_kJ_per_mol": {"ωB97M-V energy in a vacuum": 513.4, "ωB97M-V SMD solvation": -553.3, "B3LYP-D4 nuclear motion, with spin and symmetry": 39.3, "total with no outer waters": -0.6, "ωB97M-V change to the model with outer waters": -2.1, "total with 12 outer waters": -2.7}, "species": [{"species": "[Cu(CN)₃]²⁻", "spin": "singlet", "coordination_number": 3, "shape": "trigonal planar", "bonds_to_the_centre": [{"donor": "C of CN", "B3LYP-D4_lengths_Å": [1.971, 1.971, 1.972], "ωB97M-V_bond_orders": [0.31, 0.31, 0.31]}], "ωB97M-V_charges_e": {"Cu": 0.67, "CN, on average": -0.89}, "ωB97M-V_levels_eV": {"highest filled": -8.597, "lowest empty": 1.096}, "ωB97M-V_dipole_D": 0.02, "ωB97M-V_SMD_solvation_energy_kJ_per_mol": -696.5, "B3LYP-D4_zero_point_energy_kJ_per_mol": 56.5, "symmetry_number": 6, "searched": {"relaxations by the learned potential": 660, "constitutions ranked by DFT": 23, "forms that DFT began to relax": 5}, "its_clusters_with_outer_waters": [{"hydrogen_bonds_given_to_the_outer_waters": 0, "hydrogen_bonds_taken_from_them": 7, "ωB97M-V_charge_on_them_e": -0.38, "B3LYP-D4_bonds_to_the_centre_Å": {"C of CN": [1.956, 1.965, 1.965]}, "ωB97M-V_chemical_potential_less_that_with_no_outer_waters_kJ_per_mol": -7.8}]}, {"species": "CN⁻", "spin": "singlet", "ωB97M-V_most_negative_donor's_charge_e": -0.61, "ωB97M-V_levels_eV": {"highest filled": -9.935, "lowest empty": 2.224}, "ωB97M-V_dipole_D": 0.54, "ωB97M-V_SMD_solvation_energy_kJ_per_mol": -266.2, "B3LYP-D4_zero_point_energy_kJ_per_mol": 12.9, "symmetry_number": 1, "searched": {"relaxations by the learned potential": 88, "constitutions ranked by DFT": 1, "forms that DFT began to relax": 4}, "its_clusters_with_outer_waters": [{"hydrogen_bonds_given_to_the_outer_waters": 0, "hydrogen_bonds_taken_from_them": 3, "ωB97M-V_charge_on_them_e": -0.23, "ωB97M-V_chemical_potential_less_that_with_no_outer_waters_kJ_per_mol": -8.0}, {"hydrogen_bonds_given_to_the_outer_waters": 0, "hydrogen_bonds_taken_from_them": 3, "ωB97M-V_charge_on_them_e": -0.22, "ωB97M-V_chemical_potential_less_that_with_no_outer_waters_kJ_per_mol": -2.8}, {"hydrogen_bonds_given_to_the_outer_waters": 0, "hydrogen_bonds_taken_from_them": 5, "ωB97M-V_charge_on_them_e": -0.25, "ωB97M-V_chemical_potential_less_that_with_no_outer_waters_kJ_per_mol": -12.7}]}, {"species": "[Cu(CN)₄]³⁻", "spin": "singlet", "coordination_number": 4, "shape": "tetrahedral", "bonds_to_the_centre": [{"donor": "C of CN", "B3LYP-D4_lengths_Å": [2.03, 2.031, 2.031, 2.032], "ωB97M-V_bond_orders": [0.26, 0.25, 0.25, 0.25]}], "ωB97M-V_charges_e": {"Cu": 0.72, "CN, on average": -0.93}, "ωB97M-V_levels_eV": {"highest filled": -8.15, "lowest empty": 1.569}, "ωB97M-V_dipole_D": 0.02, "ωB97M-V_SMD_solvation_energy_kJ_per_mol": -1516.0, "B3LYP-D4_zero_point_energy_kJ_per_mol": 74.2, "symmetry_number": 12, "searched": {"relaxations by the learned potential": 792, "constitutions ranked by DFT": 17, "forms that DFT began to relax": 4}, "B3LYP-D4_harmonic_wavenumbers_cm⁻¹": "54 56 62 66 66 215 218 221 265 266 268 276 335 335 337 338 339 2167 2167 2167 2182", "B3LYP-D4_atoms_Å": "Cu 0.000 0.000 0.000; C -1.377 -0.053 1.491; N -2.173 -0.082 2.357; C 0.496 -1.895 -0.533; N 0.785 -2.993 -0.839; C -0.776 0.979 -1.601; N -1.227 1.547 -2.527; C 1.661 0.975 0.647; N 2.624 1.537 1.022", "its_clusters_with_outer_waters": [{"hydrogen_bonds_given_to_the_outer_waters": 0, "hydrogen_bonds_taken_from_them": 8, "ωB97M-V_charge_on_them_e": -0.51, "B3LYP-D4_bonds_to_the_centre_Å": {"C of CN": [2.013, 2.014, 2.018, 2.02]}, "ωB97M-V_chemical_potential_less_that_with_no_outer_waters_kJ_per_mol": -17.7}], "the_first_cluster's_B3LYP-D4_atoms_Å": "Cu 0.000 0.000 0.000; C -1.524 -0.308 1.289; N -2.379 -0.404 2.089; C 1.039 -1.700 -0.288; N 1.645 -2.693 -0.457; C -0.719 0.674 -1.757; N -1.149 1.075 -2.775; C 1.164 1.411 0.852; N 1.773 2.244 1.415; O -2.094 2.082 3.775; H -2.164 1.315 3.173; H -1.123 2.177 3.946; O -3.169 3.239 -2.915; H -2.497 2.535 -2.816; H -3.428 3.180 -3.860; O -1.564 1.171 -5.530; H -1.728 0.260 -5.818; H -1.413 1.108 -4.552; O 0.614 2.269 4.188; H 0.992 2.178 3.290; H 0.962 3.137 4.501; O 3.046 4.500 2.413; H 3.991 4.300 2.486; H 2.634 3.676 2.041; O 2.712 -4.355 -2.518; H 2.617 -5.263 -2.195; H 2.340 -3.799 -1.796; O -3.603 1.170 5.840; H -3.031 1.580 5.140; H -4.322 1.805 5.980; O 2.915 -4.782 1.028; H 3.568 -5.168 0.425; H 2.490 -4.068 0.500; O -6.764 -0.313 2.968; H -6.588 0.266 2.212; H -5.869 -0.503 3.350; O -3.685 2.895 -5.677; H -4.500 2.394 -5.831; H -2.960 2.221 -5.707; O 1.753 4.731 4.817; H 2.294 4.704 3.986; H 2.396 4.655 5.538; O -4.322 -0.888 4.066; H -3.641 -0.736 3.366; H -4.128 -0.201 4.745"}], "run_times": ["a search by a learned potential (OrbMol-v2, with a cheap continuum), with single points by B3LYP-D4 in C-PCM water in PySCF, 2 runs (10 to 12 atoms): 61 to 69 s each on 16 vCPUs (AMD EPYC).", "relaxation of the likeliest forms by B3LYP-D4 in C-PCM water, in PySCF, 4 runs (2 to 10 atoms): 17 to 112 s each on 4 vCPUs (AMD EPYC, Intel Xeon).", "a search by a learned potential (OrbMol-v2, with a cheap continuum), with single points and forces by B3LYP-D4 in C-PCM water in PySCF, 4 runs (10 to 12 atoms): 74 to 93 s each on 16 vCPUs (AMD EPYC, Intel Xeon).", "a search by a learned potential (OrbMol-v2, with a cheap continuum), with single points by B3LYP-D4 in C-PCM water in PySCF, 2 runs (2 to 3 atoms): 18 to 24 s each on 8 vCPUs (AMD EPYC).", "vibrations by B3LYP-D4 in C-PCM water, in PySCF, 4 runs (2 to 9 atoms): 5 to 218 s each on 4 vCPUs (AMD EPYC, Intel Xeon).", "def2-TZVPD single points in PySCF, in four functionals in SMD water, and in ωB97M-V also in C-PCM and a vacuum, 5 runs (2 to 9 atoms): 11 to 356 s each on 4 vCPUs (AMD EPYC, Intel Xeon).", "a search for forms with more bound waters by a learned potential (OrbMol-v2, with a cheap continuum), with single points by B3LYP-D4 in C-PCM water in PySCF (10 atoms): 23 s on 8 vCPUs (AMD EPYC).", "a search of outer waters by a learned potential (OrbMol-v2, with a cheap continuum), 5 runs (38 to 45 atoms): 283 to 643 s each on 32 vCPUs (AMD EPYC, Intel Xeon).", "relaxation with outer waters by B3LYP-D4 in C-PCM water, in PySCF, 5 runs (38 to 45 atoms): 224 to 1,494 s each on 16 vCPUs (AMD EPYC).", "vibrations with outer waters by B3LYP-D4 in C-PCM water, in PySCF, 6 runs (38 to 45 atoms): 590 to 1,805 s each on 32 vCPUs (AMD EPYC, Intel Xeon).", "def2-TZVPD single points in PySCF, in three functionals in SMD water, 2 runs (43 to 45 atoms): 771 to 987 s each on 16 vCPUs (AMD EPYC, Intel Xeon).", "def2-TZVPD single points in PySCF, in three functionals in SMD water, 3 runs (38 atoms): 683 to 754 s each on 8 vCPUs (AMD EPYC).", "relaxation of the likeliest forms by B3LYP-D4 in C-PCM water, in PySCF (9 atoms): 113 s on 8 vCPUs (AMD EPYC)."]}